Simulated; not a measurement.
{"formula": "AgMn2Se4", "space_group": "Fd-3m", "property": "band gap", "method": {"name": "HSE06, without phonons or spin–orbit coupling", "program": "dft", "known_error": "In our tests HSE06 and r²SCAN disagreed on which magnets are half-metals, as on Co₂MnSi and Co₂FeSi, and we have no test of one spin's gap against measurement."}, "notes": ["HSE06 exaggerates a metal's splitting of the spins, and can make a half-metal of one that really has no such gap, or no moments.", "The calculation keeps the crystal's symmetry, so it could miss a gap that needs orbitals or charges to order, or atoms to pair.", "The remaining notes are on the crystal's structure and ground state.", "Without a U, r²SCAN can turn an insulating sulfide or selenide with moments into a metal, as r²SCAN did GaV₄S₈ in our tests, though most such metals had no gap in HSE06 either.", "r²SCAN can give a metal moments that are too large, or that the real one lacks, and can choose the wrong order."], "caution": "The crystal's structure or ground state is in some doubt; see the notes after the results.", "structure": {"origin_choice": 2, "cell": {"a": 10.754}, "sites": [["Ag", "8a", 0.125, 0.125, 0.125], ["Mn", "16d", 0.5, 0.5, 0.5], ["Se", "32e", 0.2629, 0.2629, 0.2629]], "relaxed_in": "r²SCAN", "starting_structure": "a calculated one, made by putting other elements into a structure from the Materials Project or the Crystallography Open Database and relaxing it with the learned potential PET-OMat"}, "values": {"band_gap_eV": 0.0, "gap_of_one_spin_eV": 1.92}, "ground_state": {"method": "r²SCAN", "program": "dft", "energy_above_hull_meV_per_atom": 0, "band_gap_eV": 0.0, "magnetic_order": "ferromagnetic"}, "notes_on_the_results": {"notes": ["It is a half-metal in HSE06: the minority spin has a gap of 1.92 eV, with the Fermi level about 0.4 eV above the gap's lower edge.", "In r²SCAN it is a half-metal too.", "The remaining notes are on the crystal's structure and ground state.", "The Mn ions lie on a symmetry axis and, by a rough count from the net moment, may have their d level partly filled, and no run started from a Jahn–Teller distortion that alternates from ion to ion. So r²SCAN could have missed a gap that needs such a distortion, or an order of the orbitals or charges."]}, "run_times": {"this_property": ["HSE06 single point with band energies (14 atoms, 4×4×4 k-mesh, bands at 3 k-points, spin-polarised): 94 s on 16 vCPUs (AMD EPYC).", "HSE06 single point with band energies (14 atoms, 4×4×4 k-mesh, bands at 3 k-points, spin-polarised): 2.0 min on 32 vCPUs (Intel Xeon).", "PBEsol+U single point, 2 runs (14 atoms, 2×2×2 k-mesh, spin-polarised): 4 to 10 s each on 4 vCPUs.", "PBEsol+U search for the lowest filling of the orbitals (14 atoms, 2×2×2 k-mesh, spin-polarised, light settings): 12 s on 4 vCPUs (Intel Xeon Platinum 8259CL).", "Together these used 90 vCPU-minutes."]}}